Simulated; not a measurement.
{"formula": "TaNiRuZn", "space_group": "F-43m", "property": "Bader charges", "method": {"name": "r²SCAN, with Bader's analysis of the density", "program": "our DFT code", "known_error": "In our tests on over 100 crystals, our DFT code's and VASP's mean charges of an element differed by 0.01 e in the median, and by about 0.3 e at most, in perchlorates, where our DFT code's match a calculation with all the electrons."}, "notes": ["A Bader charge is not an oxidation state: in a salt it's usually smaller, and in an alloy it also counts how the atoms share the space.", "Our own script averages the atoms' charges, and gives any maximum of the density on a bond between two like atoms of a non-metal or metalloid to those atoms.", "Electrons between the atoms, as in an electride, count as an atom's unless the density has a maximum there.", "The values leave out spin–orbit coupling."], "caution": "The crystal's structure or ground state is in some doubt; see the notes after the results.", "structure": {"cell": {"a": 6.048}, "sites": [["Ta", "4a", 0, 0, 0], ["Ni", "4c", 0.25, 0.25, 0.25], ["Ru", "4d", 0.75, 0.75, 0.75], ["Zn", "4b", 0.5, 0.5, 0.5]], "relaxed_in": "r²SCAN", "starting_structure": "a calculated one from the Open Quantum Materials Database"}, "values": {"mean_charges_e": {"Ta": 1.3, "Ni": -0.46, "Ru": -1.03, "Zn": 0.19}, "mean_basin_volumes_Å3": {"Ta": 13.3, "Ni": 12.9, "Ru": 17.7, "Zn": 11.4}}, "ground_state": {"method": "r²SCAN", "program": "our DFT code", "energy_above_hull_meV_per_atom": 83, "magnetic_order": "ferromagnetic", "kind_of_order_is_decided_in_this_method": false}, "notes_on_the_results": {"notes": ["The remaining notes are on the crystal's structure and ground state.", "The magnetic order is undecided, since the lowest states are too close to rank with confidence. DFT often gives a metal weak moments that the real one lacks, so this one's may not be real."]}, "run_times": {"this_property": ["Our DFT code, r²SCAN single point with Bader charges (4 atoms, 16×16×16 k-mesh, spin-polarised): 95 s on 4 vCPUs (Intel Xeon)."]}}